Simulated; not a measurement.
{"formula": "La3CuAl3Ge2", "space_group": "P-62m", "property": "orbital make-up of the electronic states", "method": {"name": "r²SCAN, with Löwdin's projections of the states", "program": "our DFT code", "known_error": "In our tests on 61 crystals, our DFT code and VASP agreed within 0.05 eV on a centre and 1 point on a share nine times in ten, but another choice of orbitals often changes a share by 10 to 60% of itself, and typically moves a centre by 0.1 eV, or by 0.3 for an early metal's d and 0.7 for a metal's p."}, "notes": ["Our DFT code projects the states on free atoms' orbitals, made orthogonal by Löwdin's method, and our own script averages over energy, so counts and shares are approximate.", "A shell's centre is the mean energy of the middle 80% of its filled states, over all its element's atoms, and its marks are the means around their 10% and 90% points. Its count includes its share of the bonds, so a formally empty shell has one too.", "Energies are from the Fermi level, and states are counted down to −12 eV, or −17 for La 5d, Al 3p, Ge 4s and Ge 4p. A shell may have gaps between its marks, so its centre is a mean and needn't be a level. Weight in a distant band can pull a mark far out, and the centre too.", "Densities of states are of both spins, and are converged to about 5%, except beside narrow peaks and in dips. Those at the Fermi level are averaged over about 0.1 eV, so beside a steep edge they take in its tail.", "The rest of the states lies in shells that aren't named, such as most elements' outer s, or in no orbital, as between the atoms. Most metals' empty p shells aren't projected on, so their neighbours' counts and shares take in part of that weight.", "The d shell of La is wide enough to take in part of the neighbours' states, so its weight in the filled states and at the Fermi level can be too high.", "The f shell of La is empty in the free atom, so its count is mixed in from other states, and its weight in the filled states and at the Fermi level depends much on the projection."], "values": {"filled_shells": {"La 5d": {"electrons_per_atom": 2.3, "centre_eV": -2.26, "lower_mark_eV": -6.7, "upper_mark_eV": -0.3}, "La 4f": {"electrons_per_atom": 0.2, "centre_eV": -1.63, "lower_mark_eV": -4.6, "upper_mark_eV": -0.2}, "Cu 3d": {"electrons_per_atom": 9.7, "centre_eV": -3.44, "lower_mark_eV": -4.0, "upper_mark_eV": -2.8}, "Al 3p": {"electrons_per_atom": 2.1, "centre_eV": -2.79, "lower_mark_eV": -7.2, "upper_mark_eV": -0.6}, "Ge 4s": {"electrons_per_atom": 1.3, "centre_eV": -8.26, "lower_mark_eV": -8.9, "upper_mark_eV": -5.1}, "Ge 4p": {"electrons_per_atom": 2.8, "centre_eV": -2.19, "lower_mark_eV": -4.9, "upper_mark_eV": -0.8}}, "states_at_the_fermi_level_per_eV_per_atom": 0.48, "mean_states_per_eV_per_atom_in_ranges_from_the_fermi_level": {"−1.5 to 0 eV": 0.56, "−0.3 to 0 eV": 0.56, "0 to 0.3 eV": 0.38, "0 to 1.5 eV": 0.51}, "shares_at_the_fermi_level_percent": {"La 5d": 46, "Al 3p": 20, "Ge 4p": 16, "La 4f": 5, "Cu 3d": 4, "Ge 4s": 1, "the rest": 8}, "states_at_the_fermi_level_per_eV_per_atom_of_its_element": {"La 5d": 0.66, "La 4f": 0.076, "Cu 3d": 0.19, "Al 3p": 0.28, "Ge 4s": 0.017, "Ge 4p": 0.33}}, "structure": {"cell": {"a": 7.339, "c": 4.37}, "sites": [["La", "3f", 0.4031, 0, 0], ["Cu", "1a", 0, 0, 0], ["Al", "3g", 0.7795, 0, 0.5], ["Ge", "2d", "1/3", "2/3", 0.5]], "relaxed_in": "r²SCAN", "starting_structure": "a calculated one from the Alexandria database"}, "ground_state": {"method": "r²SCAN", "program": "our DFT code", "energy_above_hull_meV_per_atom": 66, "magnetic_order": "none"}, "notes_on_the_results": {"notes": ["Within 1.5 eV of the Fermi level the density of states, per eV and atom and averaged over about 0.1 eV, is highest (1.09) at +1.10 eV. Within 1.5 eV of the Fermi level it is lowest (0.23) at +0.75 eV."]}, "run_times": {"this_property": ["Our DFT code, r²SCAN single point with density of states (9 atoms, 288 k-points, 1,815-point k-mesh for the density of states): 35 s on 16 vCPUs (AMD EPYC)."]}}